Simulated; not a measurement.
{"formula": "HgCdS2", "space_group": "I-42d", "property": "band gap", "method": {"name": "HSE06, without phonons or spin–orbit coupling, but for the values that name the coupling", "program": "dft", "known_error": "In our tests on 150 semiconductors to which it gave 1 to 4 eV, HSE06 missed the measured gap by 0.3 eV on average, and was up to about 1 eV too narrow in ionic ones."}, "notes": ["The change that spin–orbit coupling makes to the gap is from HSE06 made self-consistent with it."], "values": {"band_gap_eV": 1.25, "gap_type": "direct", "valence_top_at": "Γ", "conduction_bottom_at": "Γ", "least_direct_gap_eV": 1.25, "band_gap_with_spin_orbit_eV": 1.24, "least_direct_gap_with_spin_orbit_eV": 1.24}, "structure": {"cell": {"a": 5.866, "c": 11.767}, "sites": [["Hg", "4a", 0, 0, 0], ["Cd", "4b", 0, 0, 0.5], ["S", "8d", 0.2535, 0.25, 0.125]], "relaxed_in": "r²SCAN+rVV10", "starting_structure": "a calculated one from the Alexandria database"}, "ground_state": {"method": "r²SCAN+rVV10", "program": "dft", "energy_above_hull_meV_per_atom": 26, "band_gap_eV": 0.62, "band_gap_with_spin_orbit_eV": 0.59, "magnetic_order": "none"}, "run_times": {"this_property": ["HSE06 single point, 2 runs (8 atoms): 7 s (16 k-points) and 12 s (75 k-points) on 16 vCPUs (AMD EPYC).", "HSE06+SOC single point (8 atoms, 16 k-points): 27 s on 16 vCPUs (AMD EPYC).", "Together these used 12 vCPU-minutes."]}}